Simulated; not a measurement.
{"material": "amorphous Hf₀.₉Be₀.₁O₁.₉ on GaN", "family": "amorphous insulators on GaN and silicon carbide", "design": {"channel": "GaN", "host": "Hf", "guest": "Be", "share": 0.1, "nitrogen": 0}, "what": "one cell of amorphous Hf₀.₉Be₀.₁O₁.₉", "formula": "Be4Hf32O68", "method": "Quenched from the melt with the learned potential PET-MAD, which also gave the vibrations, and relaxed with its cell in r²SCAN (our DFT code). The gap with vibrations is from one snapshot, so its difference from the gap at rest is noisy. A gap is at Γ. It passes over one filled level for every 20 anions, and up to as many empty ones that are spread over fewer than ten atoms. The optical permittivity is from r²SCAN in VASP.", "check_against_measurements": {"summary": "Barriers for holes were compared with 18 photoemission values from three groups, mostly of simple oxides on GaN. A change of insulator within one group's values was 0.63 eV off, against 1.03 eV for predicting no change, but among the metal oxides alone it was hardly better than predicting no change. Barriers for electrons failed the same check (1.6 eV off, no better than no change), and oxynitrides, the interface's own dipole and the other properties are unchecked.", "properties": {"barrier for holes": {"bar": "missed, with an error in a change of 0.63 eV, where 0.5 was allowed and predicting no change gives 1.03", "least_change_taken_as_resolved": "0.65 eV"}}, "failed": {"barrier for electrons": "an error in a change of 1.63 eV, against a bar of 0.50 and 1.60 for predicting no change"}}, "known_limit": "Against 12 measured cases on GaN and SiC, ten of this method's conduction edges were within about 0.8 eV, as often high as low. MgO's was about 3 eV too low, and that of an oxide of Al and Ti 1.5 eV too high. So a change in the barrier for electrons between insulators was no better than predicting none.", "caveats": ["By our own rule, a cell is partly crystallised if its cations' strongest Bragg peak is over half a perfect crystal's. Glassy ones have 0.15 to 0.4 of it, and some lie between.", "The hybrid's gaps of these glasses can miss those of real films by about 2 eV either way. Silica's is 9.9 eV against a measured 8.9 (Afanas'ev and Stesmans, 2000), and MgO's barriers on GaN are 2.3 eV for holes and 0.1 for electrons, against a measured 1.2 and 2.8 (Supardan and colleagues, 2019)."], "quench_ps": 14.1, "partly_crystallised": false, "density_g_cm3": 8.371, "optical_permittivity_zz": 3.863, "gap_ev": {"r2scan": 4.577, "hse06": 5.681, "dielectric_dependent_pbe0": 6.528, "dielectric_dependent_pbe0_with_vibrations": 6.344}, "cations": {"Be": {"anions_around": 3.75, "median_bond_angstrom": 1.607}, "Hf": {"anions_around": 6.156, "median_bond_angstrom": 2.095}}, "largest_force_left_ev_angstrom": 0.059, "structure_from_learned_potential": {"lattice_angstrom": [[11.079, 0.0, 0.0], [0.0, 11.079, 0.0], [0.0, 0.0, 11.079]], "sites_fractional": [["Hf", 0.3348, 0.0946, 0.0239], ["O", 0.406, 0.1168, 0.5482], ["O", 0.0713, 0.3975, 0.2578], ["Hf", 0.0527, 0.1037, 0.9283], ["O", 0.8646, 0.5403, 0.1366], ["O", 0.6223, 0.2201, 0.491], ["O", 0.5795, 0.0288, 0.348], ["Hf", 0.6305, 0.8624, 0.4415], ["O", 0.0449, 0.9137, 0.3934], ["O", 0.74, 0.4602, 0.3272], ["O", 0.4451, 0.8621, 0.4506], ["O", 0.9284, 0.9769, 0.008], ["O", 0.5565, 0.8131, 0.2583], ["O", 0.1355, 0.1816, 0.3314], ["Hf", 0.0037, 0.4279, 0.0841], ["Be", 0.8274, 0.6517, 0.0494], ["Hf", 0.2826, 0.5939, 0.0542], ["O", 0.146, 0.498, 0.9643], ["Hf", 0.337, 0.9431, 0.5758], ["Hf", 0.2172, 0.4805, 0.3294], ["O", 0.948, 0.1794, 0.8006], ["Hf", 0.2347, 0.3417, 0.8964], ["Hf", 0.8896, 0.9667, 0.4941], ["O", 0.022, 0.8418, 0.1801], ["O", 0.4569, 0.6733, 0.0434], ["O", 0.4104, 0.9225, 0.0906], ["O", 0.2265, 0.1517, 0.8767], ["Hf", 0.1292, 0.012, 0.2647], ["O", 0.6968, 0.1281, 0.7878], ["O", 0.6091, 0.7893, 0.623], ["O", 0.7899, 0.7534, 0.1611], ["O", 0.848, 0.5987, 0.7047], ["Hf", 0.4239, 0.3133, 0.1945], ["Hf", 0.4269, 0.9558, 0.2844], ["O", 0.5775, 0.2434, 0.2532], ["Hf", 0.9639, 0.2495, 0.326], ["O", 0.1852, 0.4754, 0.5205], ["O", 0.5714, 0.4197, 0.1099], ["Hf", 0.7409, 0.3538, 0.4879], ["Be", 0.6334, 0.1599, 0.3594], ["O", 0.8956, 0.4267, 0.9155], ["Be", 0.2903, 0.8511, 0.1053], ["Hf", 0.7748, 0.2988, 0.847], ["Hf", 0.0484, 0.8257, 0.9997], ["Hf", 0.5747, 0.1236, 0.6391], ["O", 0.4142, 0.5647, 0.6045], ["Hf", 0.7205, 0.3309, 0.1827], ["O", 0.2525, 0.8577, 0.2409], ["O", 0.7117, 0.9924, 0.5478], ["Hf", 0.1238, 0.75, 0.3379], ["Hf", 0.2706, 0.1934, 0.4594], ["Hf", 0.4732, 0.4424, 0.7216], ["Hf", 0.6493, 0.059, 0.947], ["O", 0.3358, 0.3322, 0.3597], ["O", 0.3858, 0.4836, 0.913], ["O", 0.2913, 0.3873, 0.7282], ["O", 0.1562, 0.6118, 0.1923], ["O", 0.0603, 0.4058, 0.7238], ["O", 0.1567, 0.2536, 0.5815], ["O", 0.9772, 0.6493, 0.3693], ["O", 0.2649, 0.6416, 0.3936], ["O", 0.2764, 0.0172, 0.3958], ["O", 0.8035, 0.3159, 0.6637], ["O", 0.3364, 0.2821, 0.0368], ["O", 0.1805, 0.0037, 0.6358], ["O", 0.6911, 0.6515, 0.0013], ["O", 0.3415, 0.4801, 0.1866], ["Hf", 0.691, 0.6266, 0.6296], ["O", 0.5071, 0.2726, 0.7012], ["O", 0.8979, 0.2996, 0.1571], ["O", 0.3703, 0.1268, 0.2041], ["O", 0.3321, 0.7912, 0.702], ["O", 0.7752, 0.2237, 0.3341], ["O", 0.1863, 0.7948, 0.5237], ["O", 0.4885, 0.112, 0.942], ["O", 0.2242, 0.7667, 0.0146], ["O", 0.6912, 0.9659, 0.1026], ["O", 0.0919, 0.9251, 0.8538], ["O", 0.9527, 0.0756, 0.2432], ["O", 0.4808, 0.9728, 0.6992], ["O", 0.9465, 0.683, 0.9536], ["O", 0.5639, 0.6219, 0.7827], ["Hf", 0.8538, 0.9363, 0.1806], ["Hf", 0.9852, 0.5551, 0.8038], ["O", 0.0791, 0.2762, 0.9972], ["O", 0.1155, 0.6619, 0.7222], ["O", 0.9471, 0.1333, 0.5021], ["O", 0.1657, 0.0183, 0.0747], ["Hf", 0.9779, 0.2572, 0.6334], ["O", 0.6304, 0.4671, 0.5827], ["Hf", 0.8184, 0.6295, 0.3035], ["Hf", 0.5622, 0.5319, 0.9673], ["Hf", 0.2561, 0.6332, 0.5828], ["Be", 0.1816, 0.3877, 0.634], ["O", 0.927, 0.3578, 0.4738], ["O", 0.7986, 0.8916, 0.3522], ["O", 0.9353, 0.8677, 0.6315], ["O", 0.6327, 0.4104, 0.85], ["Hf", 0.5993, 0.7963, 0.0843], ["O", 0.7236, 0.2218, 0.0116], ["O", 0.7176, 0.6845, 0.4511], ["Hf", 0.1004, 0.8527, 0.685], ["Hf", 0.5025, 0.8028, 0.7657], ["O", 0.5901, 0.8756, 0.9102]]}, "structure_after_r2scan": {"lattice_angstrom": [[11.065, -0.049, 0.119], [-0.049, 11.222, -0.01], [0.119, -0.01, 10.922]], "sites_fractional": [["Hf", 0.3374, 0.0951, 0.0226], ["O", 0.4024, 0.1177, 0.5522], ["O", 0.0753, 0.3945, 0.254], ["Hf", 0.0559, 0.1016, 0.9254], ["O", 0.8696, 0.5416, 0.1356], ["O", 0.623, 0.2185, 0.4979], ["O", 0.5787, 0.0309, 0.3472], ["Hf", 0.6276, 0.8629, 0.4416], ["O", 0.0424, 0.9121, 0.3962], ["O", 0.7418, 0.4586, 0.3292], ["O", 0.4426, 0.8646, 0.4509], ["O", 0.933, 0.9749, 0.007], ["O", 0.556, 0.816, 0.2566], ["O", 0.1353, 0.179, 0.3316], ["Hf", 0.0046, 0.4257, 0.0815], ["Be", 0.8312, 0.6511, 0.0496], ["Hf", 0.2839, 0.5948, 0.0537], ["O", 0.1503, 0.4946, 0.9663], ["Hf", 0.3348, 0.9449, 0.5782], ["Hf", 0.2168, 0.4813, 0.3299], ["O", 0.9504, 0.1791, 0.8013], ["Hf", 0.2382, 0.3387, 0.8978], ["Hf", 0.8844, 0.9703, 0.4967], ["O", 0.0228, 0.841, 0.1793], ["O", 0.4594, 0.6737, 0.0435], ["O", 0.4096, 0.9245, 0.0878], ["O", 0.2305, 0.1508, 0.8744], ["Hf", 0.1286, 0.0102, 0.2672], ["O", 0.6987, 0.1292, 0.7866], ["O", 0.607, 0.7894, 0.6234], ["O", 0.7921, 0.7518, 0.1619], ["O", 0.8443, 0.5984, 0.699], ["Hf", 0.4248, 0.315, 0.1945], ["Hf", 0.4279, 0.958, 0.2824], ["O", 0.5741, 0.2481, 0.263], ["Hf", 0.9646, 0.2469, 0.3233], ["O", 0.1859, 0.4788, 0.5214], ["O", 0.5741, 0.4183, 0.1111], ["Hf", 0.7409, 0.3523, 0.4905], ["Be", 0.6323, 0.1605, 0.3634], ["O", 0.895, 0.4257, 0.9151], ["Be", 0.2902, 0.8527, 0.1036], ["Hf", 0.7728, 0.2997, 0.8494], ["Hf", 0.0517, 0.8237, 0.9969], ["Hf", 0.568, 0.1252, 0.6462], ["O", 0.4166, 0.5682, 0.605], ["Hf", 0.7193, 0.3282, 0.1847], ["O", 0.2512, 0.8585, 0.241], ["O", 0.7058, 0.9926, 0.5497], ["Hf", 0.1242, 0.7491, 0.3387], ["Hf", 0.2704, 0.1922, 0.4582], ["Hf", 0.4724, 0.4443, 0.7221], ["Hf", 0.6524, 0.0557, 0.9462], ["O", 0.3329, 0.3334, 0.3609], ["O", 0.3894, 0.4836, 0.9121], ["O", 0.2886, 0.3913, 0.7272], ["O", 0.1584, 0.6132, 0.1942], ["O", 0.0555, 0.41, 0.7181], ["O", 0.1577, 0.2569, 0.5814], ["O", 0.9755, 0.6495, 0.3715], ["O", 0.2666, 0.6425, 0.3919], ["O", 0.2773, 0.0179, 0.3954], ["O", 0.8038, 0.3171, 0.6658], ["O", 0.342, 0.2802, 0.0344], ["O", 0.1743, 0.0026, 0.6329], ["O", 0.6959, 0.6486, 0.0012], ["O", 0.3416, 0.479, 0.1834], ["Hf", 0.6865, 0.6275, 0.6279], ["O", 0.5029, 0.274, 0.7097], ["O", 0.8975, 0.2997, 0.1562], ["O", 0.3748, 0.1287, 0.2034], ["O", 0.3302, 0.7904, 0.7005], ["O", 0.7741, 0.2226, 0.335], ["O", 0.1854, 0.7946, 0.522], ["O", 0.492, 0.1067, 0.9368], ["O", 0.2269, 0.7668, 0.0132], ["O", 0.6951, 0.9625, 0.1016], ["O", 0.0949, 0.9235, 0.8509], ["O", 0.9522, 0.0733, 0.2446], ["O", 0.4764, 0.9713, 0.7036], ["O", 0.9486, 0.6829, 0.951], ["O", 0.5639, 0.6232, 0.7845], ["Hf", 0.8558, 0.9337, 0.1808], ["Hf", 0.98, 0.5562, 0.798], ["O", 0.0809, 0.2741, 0.9949], ["O", 0.1109, 0.6649, 0.7208], ["O", 0.9455, 0.134, 0.5033], ["O", 0.1681, 0.0181, 0.0744], ["Hf", 0.9781, 0.2588, 0.6333], ["O", 0.6303, 0.4666, 0.585], ["Hf", 0.8189, 0.626, 0.3033], ["Hf", 0.5647, 0.5322, 0.9686], ["Hf", 0.2586, 0.6359, 0.5821], ["Be", 0.1799, 0.3906, 0.6338], ["O", 0.9278, 0.3555, 0.4711], ["O", 0.7974, 0.8935, 0.3541], ["O", 0.9268, 0.8713, 0.6351], ["O", 0.6347, 0.4118, 0.8506], ["Hf", 0.6045, 0.7943, 0.0823], ["O", 0.7212, 0.2187, 0.0148], ["O", 0.7122, 0.685, 0.4476], ["Hf", 0.0928, 0.8522, 0.68], ["Hf", 0.4993, 0.8029, 0.767], ["O", 0.5948, 0.8741, 0.9082]]}, "run_times": ["r²SCAN and HSE06 on the channel's crystal in our DFT code (4 atoms): 11 s on 16 vCPUs (Intel Xeon).", "melt, quench and vibrations of the glass with PET-MAD, 6 runs (104 atoms): 2,281 to 2,843 s each on 4 vCPUs (AMD EPYC).", "r²SCAN relaxation of the glass in our DFT code, 6 runs (104 atoms): 133 to 531 s each on 16 vCPUs (AMD EPYC).", "levels of the glass in our DFT code, once with HSE06 and twice with dielectric-dependent PBE0, 6 runs (104 atoms): 481 to 760 s each on 16 vCPUs (AMD EPYC).", "melt and quench of the insulator on the channel with PET-MAD, 10 runs (284 atoms): 1,080 to 3,690 s each on 16 vCPUs (AMD EPYC).", "r²SCAN relaxation of the stack in our DFT code, 10 runs (374 atoms): 522 to 1,413 s each on 16 vCPUs (AMD EPYC, Intel Xeon)."]}